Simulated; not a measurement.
{"formula": "Na5(CN2)3", "space_group": "Im-3m", "property": "relaxed structure and formation energy", "method": {"name": "r²SCAN", "program": "dft", "known_error": "On compounds other than oxides and halides in our tests, it missed measured formation enthalpies by 0.06 eV per atom and volumes by 1.6% on average. Its competing phases and elements may have used any of our builds. Put on one zero, their energies agreed within 0.13 meV per atom in nine of ten, but about one magnetic run in fifty ended in another state."}, "notes": ["A learned potential took the relaxation's first steps, and DFT finished it. No distortion of lower symmetry was looked for, except any that an order of spins or orbitals brings, so the crystal may be unstable against one.", "The hull is built from a list of measured and predicted phases of these elements, in the same method. Most of those were relaxed by a learned potential and then loosely by DFT, which in a few left the potential's cell as it was.", "The states at the Fermi level are averaged over about 0.1 eV.", "A label such as Na1 counts that element's sites, in the structure's order.", "The formation energy is relative to bcc Na, graphite and N₂ molecules.", "Our list of phases has no other structure of this formula, so none was compared.", "Without a U, r²SCAN can turn an insulating salt or complex with moments into a metal."], "caution": "Some of these results are doubtful; see the notes after them.", "values": {"formation_energy_eV_per_atom": -0.449, "energy_above_hull_meV_per_atom": 70, "cohesive_energy_eV_per_atom": 4.52, "band_gap_eV": 0.0, "states_at_fermi_level_per_eV_per_atom": 0.36, "unenhanced_sommerfeld_coefficient_mJ_per_K2_per_mol_of_atoms": 0.85, "density_g_per_cm3": 2.12, "volume_Å3_per_atom": 13.12, "magnetic_order": "ferromagnetic", "kind_of_order_is_decided_in_this_method": false, "net_moment_μB_per_formula_unit": 1.0, "dimensions_of_bonding": 3, "is_polar": false, "nearest_neighbours_Å": {"C–N": 1.23, "Na–N": 2.35}, "neighbours": {"Na1": "6 N at 2.35 Å [NaN₆ octahedron]", "Na2": "6 N at 2.59 Å [NaN₆ octahedron, angles 80 to 100°]", "C": "2 N at 1.23 Å (180° apart)", "N": "1 C at 1.23 Å and 5 Na (1 at 2.35 and 4 at 2.59 Å)"}, "shortest_distances_of_other_pairs_Å": {"Na–Na": 3.1}, "lowest_mixture_of_other_formulas": [{"formula": "Na2CN2", "space_group": "C2/m", "share_of_atoms": 0.893, "formation_energy_eV_per_atom": -0.58, "structure_is_from": "the Materials Project"}, {"formula": "N2", "space_group": "Pa-3", "share_of_atoms": 0.071, "formation_energy_eV_per_atom": -0.016, "structure_is_from": "the Materials Project"}, {"formula": "C", "share_of_atoms": 0.036}], "energy_above_that_mixture_meV_per_atom": 70}, "structure": {"cell": {"a": 7.163}, "sites": [["Na", "2a", 0, 0, 0], ["Na", "8c", 0.25, 0.25, 0.25], ["C", "6b", 0, 0.5, 0.5], ["N", "12e", 0.3285, 0, 0]], "relaxed_in": "r²SCAN", "before_relaxation": {"source": "a calculated one from the Materials Project", "space_group": "Im-3m", "cell": {"a": 7.25}, "sites": [["Na", "2a", 0, 0, 0], ["Na", "8c", 0.25, 0.25, 0.25], ["C", "6b", 0, 0.5, 0.5], ["N", "12e", 0.3291, 0, 0]]}}, "notes_on_the_results": {"notes": ["Through its 6 N, Na1 shares faces with 8 Na. Through its 6 N, Na2 shares faces with 2 Na, edges with 6 Na, and corners with 6 Na (Na–N–Na 155°). That count leaves out C.", "The relaxed crystal is itself among the listed phases, one from the Materials Project, and the Materials Project or the COD lists a sample in its space group.", "The magnetic order is undecided, since a rougher run with opposed spins, which are slight within the atomic spheres, ended near or below parallel spins and wasn't followed up. DFT often gives a metal weak moments that the real one lacks, so this one's may not be real."]}, "run_times": {"relaxation_and_ground_state": ["r²SCAN single point, 6 runs (14 atoms): from 5 s (4×4×4 k-mesh, spin-polarised) to 15 s (8×8×8 k-mesh, spin-polarised) on 4 vCPUs (AMD EPYC), summing to 61 s.", "r²SCAN relaxation (14 atoms, 6×6×6 k-mesh, spin-polarised, 5 steps): 7 s on 16 vCPUs (AMD EPYC).", "r²SCAN single point, 5 runs (spin-polarised, light settings): from 6 s (14 atoms, 7×7×7 k-mesh) to 10 s (28 atoms, 128 k-points) on 16 vCPUs (AMD EPYC), summing to 40 s.", "r²SCAN single point (14 atoms, 256 k-points, spin-polarised, light settings): 12 s on 4 vCPUs (AMD EPYC).", "r²SCAN single point with band energies (14 atoms, 8×8×8 k-mesh, bands at 68 k-points, spin-polarised): 10 s on 16 vCPUs (AMD EPYC).", "r²SCAN single point with band energies (14 atoms, 8×8×8 k-mesh, bands at 2 k-points, spin-polarised): 11 s on 4 vCPUs (AMD EPYC).", "Together these used 21 vCPU-minutes."]}}